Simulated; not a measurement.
{"step": "Ir(C2H4)2(acac)* → Ir(C2H4)(acac)* + C2H4*", "covered_by": "Zn*, 25 in the cell, or 15.5 a nm²", "abbreviations": {"acac": "acetylacetonate, C5H7O2"}, "face": "Ir(111)", "about": "Part of a network of reactions for the thermal atomic layer deposition of Ir on itself. The slab was cut from the crystal at rev-vdW-DF2's lattice (a = 3.859 Å), and is 11.1 Å thick, with its lowest 67% of atoms held. In rev-vdW-DF2's tests of this slab with Cl, CO and an adatom, a finer k-mesh than the energies' moved an energy of adsorption by up to 0.02 eV (1.0%), a wider cell (where the site was the same) by 0.05 eV (2.3%), and more held layers by 0.06 eV (2.9%), where the percentages are of those energies' mean size.", "method": "Plane-wave PAW DFT in our DFT code. rev-vdW-DF2 made the structures and vibrations, from starts that learned potentials proposed, and r²SCAN+rVV10, optB88-vdW and RPBE are single points on those structures. optB88-vdW is close kin to rev-vdW-DF2, so their agreement shows little. RPBE has no dispersion, so it binds large fragments too weakly, to the slab and to each other. A star marks what is adsorbed. Energies are electronic, with no zero-point energy unless they say so. PET-MAD ran with D3 dispersion. The slab is Ir150, with its lowest 100 atoms held, in a cell of 1.61 nm² by 32.5 Å, with a dipole correction. Its k-mesh is 2×2 shifted for structures and 3×3 shifted for energies, which are extrapolated from a Gaussian smearing of 0.2 eV. Each energy had a search for lower electronic states. rev-vdW-DF2's also tested for a magnet, and the other methods have spin only where it found one. In a bond or a structure the slab's atoms are marked (s) and the layer's (l), and z is from the slab's highest atom under the layer alone. Atoms count as bonded within 1.22 times the sum of their covalent radii plus 0.1 Å, and hollows of different stacking aren't told apart. Wavenumbers are with the slab held still, so by the reduced mass the stretch of a bond to one of its atoms is too low, by up to about half where that atom is much the lighter. The layer is held still too, so the stretch of a heavy atom's bond to one of its light atoms can be several times too low. The layer serves as the surface. Its atoms stay near their places in the lowest arrangement found in which all touch the slab, and none of the slab's moves by over about 1.8 Å. Each energy is taken against that layer alone. Whatever the equation names is added to the whole layer. Whether such a layer would form, or last at a process's temperature, isn't tested here. Each reactant and product is at its lowest found, in a cell of its own with the whole layer.", "the_layer_alone_in_rev-vdW-DF2": {"copies_by_their_bonds": {"Zn to 3 Ir": 25}, "contacts_of_bonding_length_between_copies": {"Zn–Zn": 75}}, "search": "The learned potential PET-MAD began 32 scans, and refined the lowest. DFT tried 3 of its lowest paths, and a lower one may exist. Moves between sites are taken to be faster than the step.", "known_errors": ["Against 15 barriers of small molecules on Ru, Rh, Ir and NiAl, derived from measurements (three are those of functionals that match molecular beams, one of them RPBE), the mean absolute error was 0.41 eV (46% of the mean size) in rev-vdW-DF2, 0.50 (55%) in r²SCAN+rVV10, 0.35 (39%) in optB88-vdW and 0.16 (18%) in RPBE. On average rev-vdW-DF2 put the 7 from the gas 0.56 eV (77%) too low, the 5 splittings on the surface 0.29 eV (31%) too low and the 3 recombinations 0.28 eV (22%) too high. In rev-vdW-DF2, 29 differences between them of over 0.2 eV (0.87 on average) were 58% off, and 86% had the right sign. So rev-vdW-DF2 missed our pass mark (0.2 eV and 25%, with differences under 50% off and 85% right in sign). RPBE met it. Trends between faces are barely tested. No measured case had a halogen, a precursor or a large ligand, or was on Mo or a silicide.", "In all 26 whole reactions that were checked against tabulated enthalpies (of metal halides, carbonyls and RuO₄), all four methods put the way from the gaseous precursor to the film too far uphill, by a mean 1.6 to 1.9 eV a molecule (47% to 57% of the mean size). Their spread doesn't show this error, and how it's shared among the steps is unknown.", "That check is of clean faces. Among spectators only two values were checked, water's binding among O on Ru and CO's barrier to burning among O on Rh (with 0.44 of a layer, against the measured 0.5), and the mean absolute error was 0.18 eV (20% of the mean size) in rev-vdW-DF2, 0.33 (37%) in r²SCAN+rVV10, 0.18 (21%) in optB88-vdW and 0.27 (30%) in RPBE. These are too few for a pass.", "A lower arrangement may exist. A fragment that is no step's reactant has seldom had such a start.", "Of 161 random states and tops on covered faces, a search twice as long from another seed found one lower by over 0.1 eV for 29 (18%), by 1.12 eV at most, and only a higher one for 25. It found one for 1 of the 2 that had none.", "In 14 random cases with no spin in the narrower cells, VASP's r²SCAN+rVV10 gave the saddles' heights over their two ends within 0.008 eV of this program's on average (1.0% of their mean size), and 0.04 eV at worst."], "outcome": "The top is a saddle that was converged on DFT's forces, with a negative curvature along its mode. DFT relaxations from its two sides gave the structures before and after it. Those could stop at 0.05 eV/Å, so either may be a shelf and no true minimum.", "top_above_the_reactants_eV": {"covered": {"rev-vdW-DF2": 0.87, "r²SCAN+rVV10": 0.74, "optB88-vdW": 0.83, "RPBE": 1.46, "range": "0.72 eV, 74% of their mean size (0.13 eV without RPBE)"}, "clean": {"rev-vdW-DF2": 0.41, "r²SCAN+rVV10": 0.39, "optB88-vdW": 0.46, "RPBE": 0.54}}, "top_above_the_free_molecule_eV": {"covered": {"rev-vdW-DF2": 0.04, "r²SCAN+rVV10": -0.29, "optB88-vdW": -0.24, "RPBE": 1.91, "range": "2.20 eV, 355% of their mean size (0.33 eV without RPBE)", "signs": "differ"}, "clean": {"rev-vdW-DF2": -2.07, "r²SCAN+rVV10": -2.67, "optB88-vdW": -2.02, "RPBE": 0.87}}, "rise_of_the_top_from_the_clean_face_eV": {"rev-vdW-DF2": 2.11, "r²SCAN+rVV10": 2.37, "optB88-vdW": 1.79, "RPBE": 1.05, "range": "1.32 eV, 72% of their mean size (0.58 eV without RPBE)", "signs": "agree"}, "rates": {"about": "By transition-state theory, at kT/h over the highest in free energy of the top and the two sides, with no tunnelling, diffusion or count of equivalent paths. Where two fragments meet, a constant is per site, and is to be multiplied by both coverages. The adsorbate's atoms vibrate harmonically on a rigid slab, with imaginary modes and those under 50 cm⁻¹ raised to that, which understates the entropy of what is loosely bound. They leave out the layer's own vibrations and the entropy of its arrangements. The products apart have no energy here, so no rise to them is counted.", "°C": [200, 300, 400], "forward": {"rev-vdW-DF2_zero_point_change_to_the_top_eV": -0.11, "rev-vdW-DF2_prefactor_over_the_top_at_300_°C_per_s": "5.9e+13", "log10_rate_constant_per_s": {"rev-vdW-DF2": [5.5, 7.1, 8.2], "r²SCAN+rVV10": [6.9, 8.2, 9.1], "optB88-vdW": [5.9, 7.4, 8.5], "RPBE": [-0.8, 1.9, 3.8], "range": [7.7, 6.3, 5.3], "range_without_RPBE": [1.4, 1.1, 0.9]}}, "from_the_gas": {"about": "Of an ideal gas that is trapped at every collision, and then either leaves or takes this step, on 15 sites a nm².", "collisions_per_site_and_s_at_10_Pa": [4300.0, 3900.0, 3600.0], "log10_chance_per_collision": {"rev-vdW-DF2": [-4.5, -4.3, -4.2], "r²SCAN+rVV10": [-1.1, -1.5, -1.7], "optB88-vdW": [-1.7, -2.0, -2.1], "RPBE": [-24.5, -20.8, -18.2], "range": [23.4, 19.3, 16.5], "range_without_RPBE": [3.4, 2.8, 2.5]}}}, "in_rev-vdW-DF2": {"apart": {"Ir(C2H4)2(acac)*": "no bond to the slab"}, "along_the_path": {"before": {"eV_against_the_top_on_the_structures_mesh": -0.63, "parting_Ir1–C2_Å": 2.12, "bonded": "Ir to 2 Zn"}, "top": {"eV_against_the_top_on_the_structures_mesh": 0.0, "parting_Ir1–C2_Å": 2.97, "bonded": "Ir to 3 Zn; O to 1 Zn"}, "after": {"eV_against_the_top_on_the_structures_mesh": -0.18, "parting_Ir1–C2_Å": 4.29, "bonded": "Ir to 3 Zn"}}, "at_the_top": {"bonds_to_the_slab_Å": {"Ir1–Zn(l)": [2.58, 2.62, 2.75], "O19–Zn(l)": [2.25]}, "own_bonds_Å": {"C2–C5": 1.34, "Ir1–C8": 2.14, "Ir1–C11": 2.12, "C8–C11": 1.42, "C14–C18": 1.5, "Ir1–O19": 2.13, "C18–O19": 1.32, "C18–C20": 1.38, "C20–C22": 1.42, "C22–C23": 1.5, "Ir1–O27": 2.22, "C22–O27": 1.27}, "bader_charge_e": -0.53, "bader_charges_e": {"Ir1": 0.25, "C2": -0.04, "C5": -0.06, "C8": -0.11, "C11": -0.1, "C14": 0.01, "C18": 0.63, "O19": -1.13, "C20": -0.06, "C22": 0.81, "C23": 0.0, "O27": -1.09}, "work_function_eV": {"the_layer_alone": 4.69, "with_it": 3.91}, "wavenumbers_cm-1": "81i 33 40 47 49 59 72 91 103 103 115 118 143 151 164 172 178 185 194 228 238 269 279 397 418 430 499 509 547 613 655 737 766 773 806 872 904 907 926 935 968 980 987 993 997 1003 1011 1165 1168 1196 1198 1239 1325 1338 1340 1353 1401 1404 1406 1421 1425 1433 1465 1493 1557 1597 2876 2919 2957 2986 2987 3000 3042 3045 3051 3057 3063 3088 3095 3116 3142", "structure_Å": "Ir1 0.00 0.00 4.35; C2 2.10 1.30 6.01; H3 2.10 2.26 5.50; H4 2.92 0.62 5.75; C5 1.18 0.98 6.93; H6 1.19 0.03 7.46; H7 0.39 1.68 7.22; C8 1.25 -1.64 4.93; H9 1.91 -1.28 5.72; H10 1.78 -2.24 4.18; C11 -0.11 -1.94 5.20; H12 -0.63 -2.72 4.64; H13 -0.52 -1.77 6.21; C14 -0.40 4.19 5.41; H15 -0.87 4.63 6.30; H16 -0.60 4.85 4.55; H17 0.70 4.18 5.54; C18 -0.90 2.80 5.15; O19 -0.22 2.12 4.25; C20 -2.05 2.37 5.79; H21 -2.58 3.11 6.38; C22 -2.60 1.06 5.75; C23 -4.03 0.85 6.18; H24 -4.68 1.04 5.31; H25 -4.32 1.55 6.97; H26 -4.18 -0.18 6.50; O27 -1.96 0.03 5.38; Zn(l) 1.51 0.48 2.31; Zn(l) -0.01 -1.73 2.20; Zn(l) -1.41 0.48 2.19; Zn(l) 0.07 2.94 2.18"}}, "notes": ["Ir(C2H4)2(acac)* is bound differently on the clean face (Ir to 3 Ir; C to 1 Ir (×2); O to 1 Ir), so the two faces' values are of unlike states.", "Ir(C2H4)2(acac)* is taken as it lands from the gas, with no full bond from its Ir to the slab. A form with one may be much lower, and may be the one in which it lands on another face.", "On the clean face, the reactants are still whole on both sides of the saddle, so it only changes how they're bound.", "The two faces' tops are bound in unlike ways, so their difference includes a change of path.", "In RPBE the reactant lies above the free molecule at this structure, so barriers and rates from that state mean little there."], "doubts": ["Some of these results are doubtful; see the notes after them."], "notes_on_the_results": {"doubts": ["On PET-MAD 23 of 112 starts of Ir(C2H4)2(acac)* on the clean face broke up, so it may split as it lands. Its state is only the lowest that stayed whole."]}, "run_times": ["a search for a fragment's layers with the learned potential PET-MAD (179 atoms): 5,122 s on 16 vCPUs (AMD EPYC).", "anneals by molecular dynamics, and relaxations with a learned potential, and not DFT (175 atoms): 144 s on one shared H100.", "relaxations with a learned potential, and not DFT (175 atoms): 4 s on one shared H100.", "rev-vdW-DF2 relaxation of a slab in our DFT code, 2 runs (175 atoms): 151 to 372 s each on 16 vCPUs (AMD EPYC, Intel Xeon).", "a run of our DFT code that needed more memory, 2 runs (175 atoms): 319 to 1,212 s each on 16 vCPUs (AMD EPYC, Intel Xeon).", "rev-vdW-DF2 single point on a slab in our DFT code, with a search for lower electronic states, 2 runs (175 atoms): 772 to 1,021 s each on 32 vCPUs (AMD EPYC).", "a search for a fragment's poses with the learned potential PET-MAD (202 atoms): 2,956 s on 16 vCPUs (Intel Xeon).", "a search for a step's saddles with the learned potential PET-MAD (202 atoms): 5,950 s on 16 vCPUs (AMD EPYC).", "rev-vdW-DF2 search for a saddle and its ends in our DFT code, with the learned potential PET-MAD choosing the steps (202 atoms): 9,825 s on 16 vCPUs (Intel Xeon).", "r²SCAN+rVV10 single point on a slab in our DFT code, with a search for lower electronic states (175 atoms): 1,300 s on 16 vCPUs (Intel Xeon).", "optB88-vdW single point on a slab in our DFT code, with a search for lower electronic states (175 atoms): 674 s on 16 vCPUs (Intel Xeon).", "RPBE single point on a slab in our DFT code, with a search for lower electronic states (175 atoms): 680 s on 16 vCPUs (Intel Xeon).", "rev-vdW-DF2 single point on a slab in our DFT code, with a search for lower electronic states (175 atoms): 173 s on 16 vCPUs (Intel Xeon).", "a run of our DFT code that needed more memory (202 atoms): 1,305 s on 32 vCPUs (AMD EPYC).", "rev-vdW-DF2 single point on a slab in our DFT code, with a search for lower electronic states (202 atoms): 1,642 s on 60 vCPUs (AMD EPYC).", "r²SCAN+rVV10 single point on a slab in our DFT code, with a search for lower electronic states (202 atoms): 415 s on 32 vCPUs (AMD EPYC).", "optB88-vdW single point on a slab in our DFT code, with a search for lower electronic states (202 atoms): 295 s on 32 vCPUs (AMD EPYC).", "RPBE single point on a slab in our DFT code, with a search for lower electronic states (202 atoms): 199 s on 32 vCPUs (Intel Xeon).", "rev-vdW-DF2 force constants of an adsorbate by finite differences in our DFT code, 5 runs (202 atoms): 2,831 to 8,236 s each on 16 vCPUs (AMD EPYC, Intel Xeon)."]}